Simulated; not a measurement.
{"formula": "Bi2S3", "space_group": "Pnma", "property": "relaxed structure and ground state", "method": {"name": "r²SCAN-L", "program": "VASP 6.6.1", "in_general": "The crystal is relaxed with density functional theory in VASP, a plane-wave PAW code, using r²SCAN-L, a meta-GGA functional that takes the density's Laplacian in place of the orbitals' kinetic energy, with spin. DFT starts from a learned potential's guess (PET-MAD or PET-OMat) where that lies near the starting structure, and from the starting structure too where the guess goes far. A few collinear magnetic orders are tried wherever a moment survives, and the relaxation keeps the starting symmetry unless such an order lowers it. All this is at 0 K, for perfectly ordered crystals, without zero-point energy, spin–orbit coupling, a Hubbard U or long-range dispersion forces. VASP gives the energies, forces and stresses, and our own optimiser moves the atoms and the cell, with the stress corrected for the finite cutoff. With moments it converges badly in VASP at these settings. In our tests on 16 small magnets a tenth of its runs failed, and only four crystals had a result after four or more hours on 16 CPUs. Four elements that it doesn't take here converged in it to energies that seem too low by over 0.1 eV per atom, and a compound could do the same.", "caveats": ["Spin–orbit coupling, which is left out, may narrow or close this gap. In our tests on 266 insulators with bismuth, pooled over methods from PBE and r²SCAN to hybrids and G₀W₀, it took 0.45 eV off the gap in the median, and up to 1.7.", "In our tests this functional took one or more elements, which it isn't run on, to energies that seem too low by over 0.1 eV per atom. A compound could do the same."]}, "structure": {"cell": {"a": 11.62, "b": 4.007, "c": 11.182}, "sites": [["Bi", "4c", 0.0179, 0.25, 0.1735], ["Bi", "4c", 0.3435, 0.25, 0.9668], ["S", "4c", 0.0478, 0.25, 0.6281], ["S", "4c", 0.2105, 0.25, 0.3085], ["S", "4c", 0.3789, 0.25, 0.5568]], "relaxed_in": "r²SCAN-L", "starting_structure": "a measured one from the Crystallography Open Database", "before_relaxation": {"space_group": "Pnma", "cell": {"a": 11.354, "b": 3.991, "c": 11.188}, "sites": [["Bi", "4c", 0.0167, 0.25, 0.1744], ["Bi", "4c", 0.3408, 0.25, 0.9659], ["S", "4c", 0.0492, 0.25, 0.6287], ["S", "4c", 0.2171, 0.25, 0.308], ["S", "4c", 0.3752, 0.25, 0.5575]]}}, "values": {"volume_Å3_per_atom": 26.04, "density_g_per_cm3": 6.56, "formation_energy_eV_per_atom": -0.459, "band_gap_eV": 1.6, "least_direct_gap_eV": 1.61, "magnetic_order": "none"}, "measured": ["Measured at an unlisted temperature: a = 11.354 Å, b = 3.991 Å and c = 11.188 Å (Kyono and Kimata, American Mineralogist 89, 932, 2004; COD 9003474). The relaxed volume is 2.7% larger. In the measured cell, the relaxed fractional coordinates put every atom within 0.08 Å of its measured place."], "notes_on_the_results": {"notes": ["Relaxed Bi₂S₃: space group Pnma, 20 atoms in the primitive cell, 26.04 Å³ per atom, 6.56 g/cm³", "Neighbours: Bi1 has 6 S (3 at 2.67 to 2.70 and 3 at 3.04 to 3.09 Å) [1 more S at 3.58 Å]. Bi2 has 7 S (5 at 2.60 to 2.98 and 2 at 3.42 Å). S1 has 5 Bi (1 at 2.60, 2 at 2.98 and 2 at 3.09 Å). S2 has 3 Bi (1 at 2.70 and 2 at 2.75 Å). S3 has 5 Bi (2 at 2.67, 1 at 3.04 and 2 at 3.42 Å, the nearest two 97° apart).", "The strongest bonds, judged by their lengths, form layers, and the shortest contact between those is S–S at 3.40 Å.", "Formation energy: −0.459 eV per atom, from rhombohedral Bi (space group R-3m) and orthorhombic S₈ (space group Fddd).", "Magnetism: no moments survive from a start with parallel spins.", "Band gap (r²SCAN-L): 1.60 eV, indirect, from a point near k = (0.38, 0, 0) to a point near k = (0, 0, 0.22). At their nearest, the two edges' k-points lie 0.24 Å⁻¹ apart. The least direct gap is 1.61 eV, at a point near k = (0, 0, 0.25). Spin–orbit coupling, which is left out, may narrow or close this gap. In our tests on 266 insulators with bismuth, pooled over methods from PBE and r²SCAN to hybrids and G₀W₀, it took 0.45 eV off the gap in the median, and up to 1.7. Here k is in the reciprocal axes of the conventional cell."]}, "run_times": {"this_calculation": ["VASP, r²SCAN-L single point (20 atoms, 12 k-points, spin-polarised, light settings): 9.0 min on 4 vCPUs (Intel Xeon).", "The learned potential PET-OMat, finite-difference Hessian to precondition DFT's relaxation, 2 runs (20 atoms): 11 s each on 4 vCPUs (AMD EPYC).", "VASP, r²SCAN-L relaxation, 2 runs (20 atoms): 14 min (40 k-points, 3 steps) and 25 min (12 k-points, 4 steps) on 16 vCPUs.", "VASP, r²SCAN-L single point with band energies (20 atoms, 20 k-points, bands at 128 k-points): 19 min on 16 vCPUs (Intel Xeon).", "Together these used 16 vCPU-hours."]}}